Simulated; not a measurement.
{"formula": "BaLaIn", "space_group": "P4/nmm", "property": "relaxed structure and formation energy", "method": {"name": "r²SCAN", "program": "dft", "known_error": "On layered and molecular crystals in our tests, it missed measured formation enthalpies by 0.09 eV per atom on average, and without dispersion forces made volumes 4% too large. Its competing phases and elements may have used any of our builds. Put on one zero, their energies agreed within 0.13 meV per atom in nine of ten, but about one magnetic run in fifty ended in another state."}, "notes": ["The hull is built from a list of measured and predicted phases of these elements, in the same method. Most of those were relaxed by a learned potential and then loosely by DFT, which in a few left the potential's cell as it was.", "The states at the Fermi level are averaged over about 0.1 eV.", "The formation energy is relative to bcc Ba, double hcp La and tetragonal In.", "r²SCAN can give a metal moments that are too large, or that the real one lacks, and can choose the wrong order."], "values": {"formation_energy_eV_per_atom": -0.438, "energy_above_hull_meV_per_atom": 39, "cohesive_energy_eV_per_atom": 3.23, "band_gap_eV": 0.0, "states_at_fermi_level_per_eV_per_atom": 0.8, "unenhanced_sommerfeld_coefficient_mJ_per_K2_per_mol_of_atoms": 1.88, "density_g_per_cm3": 5.28, "volume_Å3_per_atom": 40.98, "magnetic_order": "antiferromagnetic", "kind_of_order_is_decided_in_this_method": true, "net_moment_μB_per_formula_unit": 0.0, "dimensions_of_bonding": 2, "is_polar": false, "nearest_neighbours_Å": {"La–In": 3.37, "Ba–In": 3.71}, "neighbours": {"Ba": "4 In at 3.71 Å, 1 La at 3.78 Å and 4 Ba at 4.22 Å", "La": "5 In (4 at 3.37 and 1 at 3.89 Å), 1 Ba at 3.78 Å and 4 La at 3.78 Å", "In": "5 La (4 at 3.37 and 1 at 3.89 Å) and 4 Ba at 3.71 Å"}, "lowest_mixture_of_other_formulas": [{"formula": "La5In3", "space_group": "I4/mcm", "share_of_atoms": 0.524, "formation_energy_eV_per_atom": -0.547, "structure_is_by_analogy": true}, {"formula": "Ba28In11", "space_group": "Imm2", "share_of_atoms": 0.464, "formation_energy_eV_per_atom": -0.395, "structure_is_by_analogy": true}, {"formula": "LaIn", "space_group": "I4/mmm", "share_of_atoms": 0.012, "formation_energy_eV_per_atom": -0.66, "structure_is_from": "our own calculations"}], "energy_above_that_mixture_meV_per_atom": 39}, "structure": {"origin_choice": 2, "cell": {"a": 4.216, "c": 13.836}, "sites": [["Ba", "2c", 0.25, 0.25, 0.143], ["La", "2c", 0.25, 0.25, 0.4161], ["In", "2c", 0.25, 0.25, 0.697]], "relaxed_in": "r²SCAN", "before_relaxation": {"source": "a calculated one from the Alexandria database", "space_group": "Pmmn", "origin_choice": 2, "cell": {"a": 4.022, "b": 4.437, "c": 13.413}, "sites": [["Ba", "2a", 0.25, 0.25, 0.1407], ["La", "2a", 0.25, 0.25, 0.4215], ["In", "2a", 0.25, 0.25, 0.6936]]}}, "notes_on_the_results": {"notes": ["DFT reaches this structure both by itself and after a learned potential has taken the relaxation's first steps. No distortion of lower symmetry was looked for, except any that an order of spins or orbitals brings, so the crystal may be unstable against one.", "The crystal's relaxation began in space group Pmmn with 6 atoms in the primitive cell, and ended within 0.03 Å of the higher symmetry of space group P4/nmm.", "The strongest bonds, judged by their lengths, form layers, and the shortest contact between those is Ba–Ba at 4.95 Å.", "Another structure of this formula, one from Alexandria in space group P4/nmm too but with its atoms arranged differently, lies 18 meV per atom below the crystal. That structure has a formation energy of −0.456 eV per atom and 41.3 Å³ per atom, and is listed with 6 atoms in its primitive cell. On its own mesh of k-points, that structure's gap is zero in r²SCAN."]}, "run_times": {"relaxation_and_ground_state": ["The learned potential PET-MAD, first guess at the structure, which DFT may not use (6 atoms): 13 s on 4 vCPUs (Intel Xeon).", "r²SCAN single point, 7 runs (6 atoms): from 19 s (36 k-points, spin-polarised) to 73 s (200 k-points, spin-polarised, light settings) on 4 vCPUs (Intel Xeon), summing to 5.9 min.", "r²SCAN single point, 4 runs (12 atoms, spin-polarised, light settings): from 17 s (98 k-points) to 39 s (120 k-points) on 16 vCPUs (Intel Xeon), summing to 1.9 min.", "r²SCAN relaxation, 6 runs: from 20 s (6 atoms, 168 k-points, 9 steps) to 1.7 min (12 atoms, 84 k-points, spin-polarised, 8 steps) on 16 vCPUs, summing to 5.4 min.", "r²SCAN relaxation (6 atoms, 72 k-points, spin-polarised, 5 steps): 43 s on 4 vCPUs (Intel Xeon).", "r²SCAN single point with band energies (12 atoms, 192 k-points, bands at 108 k-points, spin-polarised): 90 s on 16 vCPUs (Intel Xeon).", "Together these used 2.8 vCPU-hours."]}}